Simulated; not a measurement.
{"formula": "LuNbB4", "space_group": "P6/mmm", "property": "orbital make-up of the electronic states", "method": {"name": "r²SCAN, with Löwdin's projections of the states", "program": "our DFT code", "known_error": "In our tests on 61 crystals, our DFT code and VASP agreed within 0.05 eV on a centre and 1 point on a share nine times in ten, but another choice of orbitals often changes a share by 10 to 60% of itself, and typically moves a centre by 0.1 eV, or by 0.3 for an early metal's d and 0.7 for a metal's p."}, "notes": ["Our DFT code projects the states on free atoms' orbitals, made orthogonal by Löwdin's method, and our own script averages over energy, so counts and shares are approximate.", "A shell's centre is the mean energy of the middle 80% of its filled states, over all its element's atoms, and its marks are the means around their 10% and 90% points. Its count includes its share of the bonds, so a formally empty shell has one too.", "Energies are from the Fermi level, and states are counted down to −12 eV, or −17 for Lu 5d, Nb 4d and B 2p. A shell may have gaps between its marks, so its centre is a mean and needn't be a level. Weight in a distant band can pull a mark far out, and the centre too.", "Densities of states are of both spins, and are converged to about 5%, except beside narrow peaks and in dips. Those at the Fermi level are averaged over about 0.1 eV, so beside a steep edge they take in its tail.", "The rest of the states lies in shells that aren't named, such as most elements' outer s, or in no orbital, as between the atoms. Most metals' empty p shells aren't projected on, so their neighbours' counts and shares take in part of that weight.", "The d shell of Lu is wide enough to take in part of the neighbours' states, so its weight in the filled states and at the Fermi level can be too high.", "r²SCAN puts Lu's filled 4f levels too high, so their centre is too shallow.", "These states are calculated without spin–orbit coupling, which would split Lu 4f."], "structure": {"cell": {"a": 3.127, "c": 7.068}, "sites": [["Lu", "1a", 0, 0, 0], ["Nb", "1b", 0, 0, 0.5], ["B", "4h", "1/3", "2/3", 0.263]], "relaxed_in": "r²SCAN", "starting_structure": "a calculated one, made by putting other elements into a structure from the Materials Project or the Crystallography Open Database and relaxing it with the learned potential PET-OMat"}, "values": {"filled_shells": {"Lu 5d": {"electrons_per_atom": 2.3, "centre_eV": -3.92, "lower_mark_eV": -10.4, "upper_mark_eV": -1.1}, "Lu 4f": {"electrons_per_atom": 14.0, "centre_eV": -4.2, "lower_mark_eV": -4.4, "upper_mark_eV": -4.0}, "Nb 4d": {"electrons_per_atom": 4.0, "centre_eV": -4.15, "lower_mark_eV": -9.3, "upper_mark_eV": -1.2}, "B 2p": {"electrons_per_atom": 2.4, "centre_eV": -5.01, "lower_mark_eV": -9.6, "upper_mark_eV": -2.4}}, "states_at_the_fermi_level_per_eV_per_atom": 0.15, "mean_states_per_eV_per_atom_in_ranges_from_the_fermi_level": {"−1.5 to 0 eV": 0.16, "−0.3 to 0 eV": 0.1, "0 to 0.3 eV": 0.17, "0 to 1.5 eV": 0.25}, "shares_at_the_fermi_level_percent": {"Nb 4d": 50, "B 2p": 26, "Lu 5d": 21, "Lu 4f": 1, "the rest": 3}, "states_at_the_fermi_level_per_eV_per_atom_of_its_element": {"Lu 5d": 0.19, "Lu 4f": 0.007, "Nb 4d": 0.46, "B 2p": 0.061}}, "ground_state": {"method": "r²SCAN", "program": "our DFT code", "energy_above_hull_meV_per_atom": 0, "magnetic_order": "none"}, "notes_on_the_results": {"notes": ["Within 1.5 eV of the Fermi level the density of states, per eV and atom and averaged over about 0.1 eV, is highest (0.39) at +1.40 eV. Within 1.5 eV of the Fermi level it is lowest (0.056) at −0.40 eV."]}, "run_times": {"this_property": ["Our DFT code, r²SCAN single point with density of states (6 atoms, 845 k-points, 5,760-point k-mesh for the density of states): 30 s on 4 vCPUs (Intel Xeon)."]}}